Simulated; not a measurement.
{"formula": "C15H18N2O5", "space_group": "P-1", "property": "refractive index and optical absorption", "method": {"name": "r²SCAN+rVV10 by independent particles, moved to HSE06's gap, without excitons, local fields, phonons or spin–orbit coupling", "program": "dft", "known_error": "In our tests on three crystals of molecules or rare-gas atoms the refractive index was 6 to 9% too high, partly because their relaxed cells are denser than the measured ones."}, "notes": ["Local fields, which are strong in a molecule or a molecular ion, would lower the index most along its bonds, and can halve the birefringence, though they hardly changed a carbonate's.", "The onsets rest on HSE06's gap, which is too narrow in such crystals, and leave out excitons, which lower a real edge and so take back much of that error, or reverse it. In our two tests, that gap lay 0.3 and 0.4 eV above the measured edge of absorption.", "Coordinates of k are in the reciprocal axes of the conventional cell.", "The remaining notes are on the crystal's structure and ground state.", "In a crystal of molecules, the gap in r²SCAN+rVV10 was typically 35 to 45% narrower than by G₀W₀ in our tests."], "values": {"refractive_index_at_long_wavelengths": 1.84, "electronic_permittivity": 3.45, "refractive_index_at_589_nm": 1.95, "refractive_index_at_589_nm_by_polarisation": {"along a": 1.56, "at 58° from b": 1.89, "at 32° from c": 2.39}, "birefringence_at_long_wavelengths": 0.616, "birefringence_at_589_nm": 0.824, "abbe_number": 8.5, "onset_of_direct_absorption_at_1_per_μm_eV": 3.41, "onset_above_band_gap_eV": 0.06, "onset_of_direct_absorption_at_10_per_μm_eV": 3.41, "direct_absorption_at_589_nm_per_μm": 0, "efficiency_of_an_ideal_solar_cell_0.5_μm_thick_by_direct_absorption_percent": 1.6}, "structure": {"cell": {"a": 6.66, "b": 10.623, "c": 11.306, "alpha": 115.27, "beta": 101.11, "gamma": 97.89}, "sites": [["C", "2i", 0.1649, 0.2902, 0.0193], ["C", "2i", 0.2049, 0.0716, 0.2501], ["C", "2i", 0.1975, 0.6778, 0.5864], ["C", "2i", 0.2094, -0.0008, 0.3269], ["C", "2i", 0.2267, 0.8118, 0.5907], ["C", "2i", 0.2319, 0.6768, 0.7109], ["C", "2i", 0.2407, 0.3021, 0.2362], ["C", "2i", 0.2538, 0.2214, 0.3144], ["C", "2i", 0.2621, 0.0746, 0.4694], ["C", "2i", 0.2612, 0.9971, 0.5489], ["C", "2i", 0.2879, 0.9419, 0.7134], ["C", "2i", 0.2905, 0.8053, 0.8342], ["C", "2i", 0.3108, 0.2975, 0.4567], ["C", "2i", 0.3146, 0.2252, 0.5334], ["C", "2i", 0.3189, 0.9389, 0.8378], ["H", "2i", 0.039, 0.4099, 0.812], ["H", "2i", 0.0203, 0.328, 0.0194], ["H", "2i", 0.1568, 0.2107, 0.917], ["H", "2i", 0.168, 0.5531, 0.2448], ["H", "2i", 0.1545, 0.5796, 0.4908], ["H", "2i", 0.1613, 0.0122, 0.1399], ["H", "2i", 0.1712, 0.7782, 0.3876], ["H", "2i", 0.1699, 0.8829, 0.2749], ["H", "2i", 0.216, 0.5758, 0.7145], ["H", "2i", 0.3007, 0.3807, 0.058], ["H", "2i", 0.3147, 0.7989, 0.9291], ["H", "2i", 0.3104, 0.6742, 0.1596], ["H", "2i", 0.3525, 0.4138, 0.5065], ["H", "2i", 0.3566, 0.2854, 0.6434], ["H", "2i", 0.3474, 0.5631, 0.9535], ["H", "2i", 0.3629, 0.0369, 0.9337], ["H", "2i", 0.3949, 0.4163, 0.867], ["H", "2i", 0.4743, 0.2131, 0.8054], ["O", "2i", 0.1167, 0.6275, 0.2273], ["O", "2i", 0.1857, 0.218, 0.1015], ["O", "2i", 0.2744, 0.4332, 0.2886], ["O", "2i", 0.297, 0.477, 0.8647], ["O", "2i", 0.4285, 0.6919, 0.1239], ["N", "2i", 0.2101, 0.851, 0.4894], ["N", "2i", 0.3083, 0.0556, 0.6843]], "relaxed_in": "r²SCAN+rVV10", "starting_structure": "a measured one from the Crystallography Open Database"}, "ground_state": {"method": "r²SCAN+rVV10", "program": "dft", "energy_above_hull_meV_per_atom": 139, "magnetic_order": "none"}, "notes_on_the_results": {"notes": ["Every transition is moved up by 0.63 eV, which makes the least direct gap 3.41 eV, as in HSE06. The band gap in HSE06 is 3.35 eV, and without phonons nothing is absorbed between the two.", "The transition across r²SCAN+rVV10's least direct gap, at a point near k = (0.19, 0.25, 0.08), is weak: its Kane energy 2|p|²/m is 0.42 eV, as a mean over polarisations. The first transition at that point whose mean Kane energy is 1 eV or more lies 0.08 eV higher. But absorption is strong just above that gap, so the transition across the least direct gap doesn't describe the edge.", "The polarisations' onsets lie close together: their spread, from where one reaches 1 per μm to where all do, is 0.04 eV.", "Up to 10 eV, the mean ε₂, smoothed by 0.1 eV, has 5 peaks, of which the lowest in energy and the most prominent are 11 at 3.5 eV, 2.5 at 5.2 eV, 4.4 at 6.0 eV and 1.4 at 8.5 eV.", "The mean indices, the absorption, its onsets and the efficiency are from n and k averaged over the three principal polarisations, whose permittivities are the eigenvalues of the complex tensor. The electronic permittivity is the mean of those eigenvalues in the static limit, and so needn't be the mean index squared.", "At photon energies where a polarisation has a negative ε₁ and an ε₂ under 0.05, it reflects light and hardly absorbs it, so its k counts as zero in the absorption, the onsets and the efficiency.", "The remaining notes are on the crystal's structure and ground state.", "Its volume ends 6% smaller than in the measured structure from which it began. The calculation leaves out thermal and zero-point expansion."]}, "run_times": {"this_property": ["HSE06 single point with band energies (80 atoms, 16 k-points, bands at 5 k-points): 50 s on 32 vCPUs (Intel Xeon).", "r²SCAN+rVV10 single point with independent-particle optics (80 atoms, 36 k-points, 18-point k-mesh for the optics, 296 bands, k·p interpolation between the k-points): 51 s on 16 vCPUs (AMD EPYC).", "r²SCAN+rVV10 single point with independent-particle optics (80 atoms, 36 k-points, 1 k-point for the optics, 108 empty bands): 58 s on 16 vCPUs (Intel Xeon).", "Together these used 56 vCPU-minutes."]}}